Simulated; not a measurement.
{"formula": "V6Fe5Ru", "space_group": "Immm", "property": "Mössbauer parameters", "of": {"nucleus": "99Ru"}, "method": {"name": "r²SCAN", "program": "dft", "known_error": "In our tests its isomer shifts missed 11 measured ones by 0.06 mm/s on average, of a range of 1.9."}, "notes": ["The parameters are for atoms at rest. Velocities are for the γ ray of 89.4 keV. The coupling is eQVzz, for the excited level's tabulated quadrupole moment Q of +231 mb (Stone, IAEA, INDC(NDS)-0833, 2021).", "The hyperfine field rests on the calculated magnetic order, leaves out its orbital and dipolar parts, which can be as large, and isn't given as a value. In our tests on two oxides, with parallel spins, it was 0.9 and 2.9 times the measured one.", "The isomer shift is against Ru metal, from the density at the nucleus by a straight line that is fitted to the measured shifts of 11 sites. Four of those are complex ions, which we calculated in salts of our own choice. We haven't compared this nucleus's calculated couplings with measured ones.", "The gradients are those of the magnetic state, whose order, uneven filling of the orbitals or slight distortion can give a site a gradient or an asymmetry that the structure's symmetry forbids.", "The remaining notes are on the crystal's structure and ground state.", "r²SCAN puts the magnetic metals Cr, Fe and Co too low in energy beside many of their compounds, so one that has been made can seem unstable, most of all where that element is among its competing phases.", "r²SCAN can give a metal moments that are too large, or that the real one lacks, and can choose the wrong order."], "structure": {"cell": {"a": 4.15, "b": 5.861, "c": 12.482}, "sites": [["V", "4g", 0, 0.2461, 0], ["V", "8l", 0, 0.2518, 0.3319], ["Fe", "2b", 0, 0.5, 0.5], ["Fe", "4i", 0, 0, 0.1666], ["Fe", "4j", 0.5, 0, 0.333], ["Ru", "2c", 0.5, 0.5, 0]], "relaxed_in": "r²SCAN", "starting_structure": "a calculated one from the Alexandria database"}, "values": {"sites": {"Ru": {"isomer_shift_mm_per_s": 0.34, "quadrupole_coupling_mm_per_s": 0.04, "Vzz_1e21_V_per_m2": 0.53, "asymmetry": 0.19, "Vzz_axis": "along b", "contact_hyperfine_field_T": null}}}, "ground_state": {"method": "r²SCAN", "program": "dft", "energy_above_hull_meV_per_atom": 107, "magnetic_order": "ferrimagnetic"}, "notes_on_the_results": {"notes": ["At Ru the calculation gives a contact hyperfine field of +24.2 T, counted as positive along the crystal's net spin moment.", "By Löwdin's projections, Ru's d orbitals hold 7.37 electrons, and dxy + dx²−y² − (dxz + dyz)/2 − dz² is 0.00, with z along the axis of Vzz. These counts move charge from anions to cations, so they compare only between sites with like neighbours, and to about 0.03 electron. A positive imbalance makes Vzz more positive, but uneven p orbitals, which aren't counted, often outweigh it."]}, "run_times": {"this_property": ["r²SCAN single point with electric field gradients, 2 runs (12 atoms, spin-polarised): 36 s (560 k-points) and 63 s (1,125 k-points) on 16 vCPUs (AMD EPYC).", "r²SCAN single point (12 atoms, 560 k-points, spin-polarised): 49 s on 16 vCPUs (AMD EPYC).", "Together these used 39 vCPU-minutes."]}}